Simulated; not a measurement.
{"formula": "Pb2O3", "space_group": "P2_1/c", "property": "relaxed structure and ground state", "method": {"name": "vdW-DF3-opt2", "program": "VASP 6.6.1", "in_general": "The crystal is relaxed with density functional theory in VASP, a plane-wave PAW code, using vdW-DF3-opt2, a nonlocal van der Waals functional, with spin. DFT starts from a learned potential's guess (PET-MAD or PET-OMat) where that lies near the starting structure, and from the starting structure too where the guess goes far. A few collinear magnetic orders are tried wherever a moment survives, and the relaxation keeps the starting symmetry unless such an order lowers it. All this is at 0 K, for perfectly ordered crystals, without zero-point energy, spin–orbit coupling or a Hubbard U. VASP gives the energies, forces and stresses, and our own optimiser moves the atoms and the cell, with the stress corrected for the finite cutoff.", "caveats": ["Spin–orbit coupling, which is left out, may narrow or close this gap. In our tests on 186 insulators with lead, pooled over methods from PBE and r²SCAN to hybrids and G₀W₀, it took 0.3 eV off the gap in the median, and up to 1.4."]}, "values": {"volume_Å3_per_atom": 15.74, "density_g_per_cm3": 9.76, "formation_energy_eV_per_atom": -1.097, "band_gap_eV": 1.08, "least_direct_gap_eV": 1.14, "magnetic_order": "none"}, "structure": {"cell": {"a": 7.611, "b": 5.716, "c": 7.854, "beta": 112.89}, "sites": [["Pb", "4e", 0.0911, 0.2457, 0.117], ["Pb", "4e", 0.3876, 0.7413, 0.8591], ["O", "4e", 0.0721, 0.0633, 0.3614], ["O", "4e", 0.1914, 0.5933, 0.5494], ["O", "4e", 0.3726, 0.1285, 0.7703]], "relaxed_in": "vdW-DF3-opt2", "starting_structure": "a calculated one from the Materials Project", "before_relaxation": {"space_group": "P2_1/c", "cell": {"a": 7.601, "b": 5.681, "c": 7.851, "beta": 112.93}, "sites": [["Pb", "4e", 0.0886, 0.2456, 0.1171], ["Pb", "4e", 0.3877, 0.7417, 0.8539], ["O", "4e", 0.0663, 0.0675, 0.3596], ["O", "4e", 0.1906, 0.5912, 0.5504], ["O", "4e", 0.3687, 0.1269, 0.7651]]}}, "notes_on_the_results": {"notes": ["Relaxed Pb₂O₃: space group P2_1/c, 20 atoms in the primitive cell, 15.74 Å³ per atom, 9.76 g/cm³", "Neighbours: Pb1 has 6 O at 2.13 to 2.24 Å [PbO₆ octahedron, angles 80 to 99°]. Pb2 has 6 O at 2.31 to 2.97 Å [1 more O at 3.43 Å]. O1 has 4 Pb (3 at 2.24 and 1 at 2.97 Å). O2 has 4 Pb at 2.21 to 2.66 Å. O3 has 4 Pb (3 at 2.13 to 2.49 and 1 at 2.87 Å). The shortest Pb–Pb distance is 3.35 Å.", "Formation energy: −1.097 eV per atom, from fcc Pb (space group Fm-3m) and O₂ molecules.", "Magnetism: no moments survive from a start with parallel spins.", "Band gap (vdW-DF3-opt2): 1.08 eV, indirect, from a point near k = (0, 0.22, 0) to a point near k = (0.26, 0, −0.36). The least direct gap is 1.14 eV, at the zone-boundary point k = (0.5, 0, 0). Spin–orbit coupling, which is left out, may narrow or close this gap. In our tests on 186 insulators with lead, pooled over methods from PBE and r²SCAN to hybrids and G₀W₀, it took 0.3 eV off the gap in the median, and up to 1.4. Here k is in the reciprocal axes of the conventional cell."]}, "run_times": {"this_calculation": ["VASP, vdW-DF3-opt2 single point, 2 runs (20 atoms): 1.8 min (24 k-points, spin-polarised, light settings) and 2.1 min (72 k-points) on 32 vCPUs.", "The learned potential PET-OMat, finite-difference Hessian to precondition DFT's relaxation (20 atoms): 17 s on 4 vCPUs (Intel Xeon).", "VASP, vdW-DF3-opt2 relaxation (20 atoms, 24 k-points, 4 steps): 3.1 min on 32 vCPUs (AMD EPYC).", "VASP, vdW-DF3-opt2 single point with band energies (20 atoms, 36 k-points, bands at 191 k-points): 7.8 min on 32 vCPUs (AMD EPYC).", "Together these used 7.8 vCPU-hours."]}}